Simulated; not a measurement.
{"formula": "Ca2Au4Ga3Sb", "space_group": "P-4m2", "property": "Mössbauer parameters", "of": {"nucleus": "197Au"}, "method": {"name": "r²SCAN", "program": "dft", "known_error": "Those of linear gold(I) were 11 to 38% too small, and those of square-planar gold(III) up to 1.9 mm/s off, most of all where the measured one is near zero."}, "notes": ["Spin–orbit coupling is left out, which can move the gradients at and beside Au and Sb. In our tests it moved some heavy elements' by next to nothing, and Bi's in Bi₂Se₃ by over half.", "The line was fitted to shifts from −1.47 to +2.45 mm/s, so one outside that range may be further off."], "caution": "Some of these results are doubtful; see the notes after them.", "structure": {"cell": {"a": 4.43, "c": 10.937}, "sites": [["Ca", "2g", 0, 0.5, 0.2355], ["Au", "1a", 0, 0, 0], ["Au", "1b", 0.5, 0.5, 0], ["Au", "2g", 0, 0.5, 0.6521], ["Ga", "1c", 0.5, 0.5, 0.5], ["Ga", "2g", 0, 0.5, 0.8785], ["Sb", "1d", 0, 0, 0.5]], "relaxed_in": "r²SCAN", "starting_structure": "a calculated one from the Alexandria database"}, "values": {"sites": {"Au1": {"isomer_shift_mm_per_s": null, "quadrupole_splitting_mm_per_s": 0.38, "Vzz_1e21_V_per_m2": 3.59, "asymmetry": 0, "Vzz_axis": "along c"}, "Au2": {"isomer_shift_mm_per_s": null, "quadrupole_splitting_mm_per_s": 0.54, "Vzz_1e21_V_per_m2": 5.06, "asymmetry": 0, "Vzz_axis": "along c"}, "Au3": {"isomer_shift_mm_per_s": null, "quadrupole_splitting_mm_per_s": -1.12, "Vzz_1e21_V_per_m2": -9.89, "asymmetry": 0.65, "Vzz_axis": "along c (towards a neighbouring Ga)"}}}, "ground_state": {"method": "r²SCAN", "program": "dft", "energy_above_hull_meV_per_atom": 70, "magnetic_order": "none"}, "notes_on_the_results": {"notes": ["The parameters are for atoms at rest. Velocities are for the γ ray of 77.3 keV. The splitting has the sign of eQVzz, for the ground level's tabulated quadrupole moment Q of +547 mb (Stone, IAEA, INDC(NDS)-0833, 2021). A site's number counts its element's sites in the structure's order.", "At Au1 the isomer shift comes out as +3.54 mm/s.", "At Au1, a coarser mesh of k-points changes the quadrupole splitting by 0.05 mm/s.", "At Au2 the isomer shift comes out as +3.57 mm/s.", "At Au3 the isomer shift comes out as +3.88 mm/s.", "By Löwdin's projections in the DFT code, Au1's d orbitals hold 9.61 electrons, and dxy + dx²−y² − (dxz + dyz)/2 − dz² is 0.00, with z along the axis of Vzz; Au2's d orbitals hold 9.61 electrons, and dxy + dx²−y² − (dxz + dyz)/2 − dz² is 0.00, with z along the axis of Vzz; Au3's d orbitals hold 9.62 electrons, and dxy + dx²−y² − (dxz + dyz)/2 − dz² is +0.02, with z along the axis of Vzz. These counts move charge from anions to cations, so they compare only between sites with like neighbours, and to about 0.03 electron. A positive imbalance makes Vzz more positive, but uneven p orbitals, which aren't counted, often outweigh it.", "The isomer shift is against a source in Pt, from the density at the nucleus by a straight line that is fitted to the measured shifts of 12 sites. It misses those by nearly a fifth of their range, so the shift isn't given as a value."]}, "run_times": {"this_property": ["r²SCAN single point with electric field gradients (10 atoms, 1,960 k-points): 2.5 min on 4 vCPUs (Intel Xeon).", "r²SCAN single point with electric field gradients on a coarser k-mesh as a check (10 atoms, 800 k-points): 41 s on 4 vCPUs (Intel Xeon).", "r²SCAN single point (10 atoms, 384 k-points): 49 s on 4 vCPUs (Intel Xeon).", "Together these used 16 vCPU-minutes."]}}